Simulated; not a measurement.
{"material": "Ge/Zn₀.₅Mg₀.₅S₀.₆₂₅Te₀.₃₇₅ on Ge(110)", "family": "junctions between semiconductors of different families", "design": {"substrate": "Ge", "face": "110", "first": "Ge", "second": "Zn0.5Mg0.5S0.625Te0.375"}, "junction": "Ge/Zn₀.₅Mg₀.₅S₀.₆₂₅Te₀.₃₇₅ on Ge(110)", "substrate": "Ge", "face": "110", "method": "VASP 6.6.1, with our DFT code for larger cells. Each layer is strained to the substrate's lattice and relaxed in r²SCAN+rVV10. Its band edges are HSE06's, plus the shift that spin–orbit coupling gives the valence edge in r²SCAN. A superlattice of the two, relaxed in r²SCAN, lines them up. An alloy's conduction edge is the centre of its lowest unfolded valley. An alloy's valence edge comes from the centre of its cell's three top levels, split again by the standard three-band formula, with its parents' calculated splitting under this strain and the cell's own strength of spin–orbit coupling. For the second layer, our DFT code then relaxed the small cell and several random ones of 256 atoms in r²SCAN+rVV10, under the same strain, and calculated their levels in HSE06. The random cells' mean edges take the place of the small cell's. They are lined up with that cell by the mean potential at their atoms. The two programs' energies are matched at the small cell's highest filled and lowest empty levels, and our DFT code's unfolded weights are scaled to match VASP's in the small cell. The superlattice, the spin–orbit shift and the structures that are shown are the small cell's. In each random cell, the top levels that the strain leaves within 0.1 eV of the highest are averaged and split again, and a valley's centre leaves out levels over 1 eV above its median.", "check_against_measurements": {"summary": "Against 14 measured junctions between families, the barrier for holes missed by 0.38 eV on average and by up to 0.75. Ten have germanium or its tin alloy as one side, six of them from one laboratory, and all ten steps came out too large in size. Only two join a III–V to a II–VI, and both came out about 0.2 eV too small. The other two, with silicon and copper chloride, came out 0.6 eV too small, and silicon-rich layers were left out of these rules after that was seen. Ten were measured on (001), where the offset depends on the interface's make-up, and all were calculated on (110). Barriers for electrons missed by 0.34 on average, their changes were no better than predicting none, and the gaps weren't scored.", "properties": {"barrier for holes": {"bar": "missed, with values 0.38 eV off on average against a bar of 0.34, though its error in a change is 0.17 where predicting no change has 0.49", "least_change_taken_as_resolved": "0.65 eV"}}, "failed": {"barrier for electrons": "an error in a change of 0.34 eV, against a bar of 0.17 and 0.33 for predicting no change"}}, "limits": "The atoms are at rest and the interfaces abrupt. Each layer is taken as coherent and uniform, whether or not it could be grown so. This method's gaps are mostly too small, by up to about 0.3 eV in cubic III–V compounds, 0.5 in cubic II–VI ones and 0.9 in ZnO, so it can close a narrow gap that is really open. Real interfaces between families mix and dope each other, which is left out. The random cells' standard errors are only from the scatter between them, and their edges aren't known to have converged with their size. A widely spread valley's centre is only a rough stand-in for a band edge, since real states lie below it. It depends a little on how the two programs' energies are matched, and on how far up its levels are counted. In the second layer, counting them up to 1.6 eV, with a weight that falls from 1.2 eV, would raise the conduction edge by 0.07 eV (3% of its gap). Alloys of very unlike anions can have partly localised states above their valence edge. In the second layer, the spin–orbit shift is worked out from the small cell's three highest levels, though one of them is folded from another wave vector, so it's only approximate. The second layer's valence edge, and so its gap and the barrier for holes, are less sure than usual, since the top levels of its random cells are partly localised, with under 30% of a Γ state's weight on average. The edge is theirs, and the band itself lies lower. The check against measurements was made without the larger cells, so it doesn't test that step.", "definition": "A barrier is the step in energy that a carrier meets in passing from the first layer into the second, as the mean of the superlattice's two interfaces. For electrons it is the second layer's conduction edge less the first's, and for holes the first layer's valence edge less the second's.", "barriers_eV": {"HSE06": {"electrons": 0.301, "holes": null}, "HSE06 with spin–orbit coupling": {"electrons": 0.301, "holes": null}}, "alignment_as_calculated": null, "first_layer": {"material": "Ge", "cell": "four atoms", "unstrained_a_by_Vegards_law_A": 5.65, "mean_strain_in_plane_percent": 0.0, "strain_along_growth_axis_percent": -0.0, "mean_tensile_stress_in_plane_GPa": -0.1, "mean_bond_lengths_A": {"Ge–Ge": 2.447}, "band_gap_eV": {"HSE06": 0.812, "HSE06 with spin–orbit coupling": 0.716}, "HSE06_valleys_above_conduction_edge_eV": {"L": [-0.0, -0.0, 0.0, 0.0], "Γ": [0.09], "Δ": [0.24, 0.24, 0.24], "X": [0.44, 0.44, 0.44]}, "r2SCAN_splitting_of_top_two_valence_bands_eV": 0.0, "structure_before_relaxing": {"cell_A": [[3.995, 0.0, 0.0], [0.0, 5.65, 0.0], [0.0, 0.0, 3.995]], "symbols": ["Ge", "Ge", "Ge", "Ge"], "positions_A": [[0.0, 0.0, 0.999], [0.0, 1.412, 2.996], [1.998, 2.825, 2.996], [1.998, 4.238, 0.999]]}, "structure_after_relaxing": {"cell_A": [[3.995, 0.0, 0.0], [0.0, 5.65, 0.0], [0.0, 0.0, 3.995]], "symbols": ["Ge", "Ge", "Ge", "Ge"], "positions_A": [[0.0, 0.0, 0.999], [0.0, 1.412, 2.996], [1.998, 2.825, 2.996], [1.998, 4.238, 0.999]]}}, "second_layer": {"material": "Zn0.5Mg0.5S0.625Te0.375", "cell": "one special quasirandom structure of 32 atoms, and 4 random cells of 256 for its edges", "unstrained_a_by_Vegards_law_A": 5.794, "mean_strain_in_plane_percent": -2.49, "strain_along_growth_axis_percent": 2.01, "mean_tensile_stress_in_plane_GPa": -2.4, "mean_bond_lengths_A": {"Mg–S": 2.438, "Mg–Te": 2.714, "Zn–S": 2.361, "Zn–Te": 2.594}, "band_gap_eV": null, "standard_errors_of_the_random_cells_mean_eV": {"valence_edge": 0.016, "conduction_edge": 0.017, "gap": 0.022}, "HSE06_valleys_above_conduction_edge_eV": {"Γ": [0.0], "X": [0.59, 0.59, 0.44], "Δ": [0.76, 0.76, 0.63], "L": [1.31, 1.31, 0.97, 0.97]}, "splitting_of_top_two_valence_bands_from_its_parents_under_this_strain_eV": 0.148, "small_cells_own_highest_level_above_the_valence_edge_eV": null, "structure_before_relaxing": {"cell_A": [[7.99, 0.0, 0.0], [0.0, 11.3, 0.0], [0.0, 0.0, 8.319]], "symbols": ["Zn", "S", "Zn", "Te", "Zn", "S", "Zn", "S", "Zn", "S", "Zn", "Te", "Mg", "S", "Mg", "S", "Zn", "S", "Zn", "Te", "Mg", "Te", "Mg", "S", "Mg", "S", "Mg", "Te", "Mg", "Te", "Mg", "S"], "positions_A": [[0.0, 0.0, 1.04], [0.0, 1.412, 3.119], [1.998, 2.825, 3.119], [1.998, 4.238, 1.04], [0.0, 0.0, 5.199], [0.0, 1.412, 7.279], [1.998, 2.825, 7.279], [1.998, 4.238, 5.199], [0.0, 5.65, 1.04], [0.0, 7.062, 3.119], [1.998, 8.475, 3.119], [1.998, 9.888, 1.04], [0.0, 5.65, 5.199], [0.0, 7.062, 7.279], [1.998, 8.475, 7.279], [1.998, 9.888, 5.199], [3.995, 0.0, 1.04], [3.995, 1.412, 3.119], [5.993, 2.825, 3.119], [5.993, 4.238, 1.04], [3.995, 0.0, 5.199], [3.995, 1.412, 7.279], [5.993, 2.825, 7.279], [5.993, 4.238, 5.199], [3.995, 5.65, 1.04], [3.995, 7.062, 3.119], [5.993, 8.475, 3.119], [5.993, 9.888, 1.04], [3.995, 5.65, 5.199], [3.995, 7.062, 7.279], [5.993, 8.475, 7.279], [5.993, 9.888, 5.199]]}, "structure_after_relaxing": {"cell_A": [[7.99, 0.0, 0.0], [0.0, 11.3, 0.0], [0.0, 0.0, 8.358]], "symbols": ["Zn", "S", "Zn", "Te", "Zn", "S", "Zn", "S", "Zn", "S", "Zn", "Te", "Mg", "S", "Mg", "S", "Zn", "S", "Zn", "Te", "Mg", "Te", "Mg", "S", "Mg", "S", "Mg", "Te", "Mg", "Te", "Mg", "S"], "positions_A": [[0.026, 0.321, 1.083], [-0.009, 1.388, 3.228], [1.928, 2.695, 3.271], [1.922, 4.118, 1.062], [0.029, 0.044, 5.17], [0.063, 1.311, 7.218], [1.857, 2.796, 7.132], [1.904, 4.063, 5.166], [0.019, 5.871, 1.101], [0.069, 7.016, 3.18], [1.911, 8.43, 3.296], [1.978, 9.932, 1.168], [0.027, 5.617, 5.207], [0.011, 6.962, 7.314], [1.825, 8.564, 7.143], [1.872, 9.895, 5.113], [3.982, 0.253, 1.271], [3.991, 1.492, 3.227], [6.044, 2.707, 3.265], [6.023, 4.214, 1.141], [3.993, -0.189, 5.017], [3.967, 1.348, 7.278], [6.2, 2.862, 7.109], [6.058, 4.168, 5.082], [3.93, 5.913, 1.252], [3.912, 7.154, 3.309], [6.051, 8.387, 3.332], [6.025, 9.988, 1.124], [3.945, 5.358, 4.988], [4.006, 7.003, 7.149], [6.19, 8.568, 7.159], [6.134, 9.95, 5.176]]}}, "superlattice_before_relaxing": {"cell_A": [[7.99, 0.0, 0.0], [0.0, 11.3, 0.0], [0.0, 0.0, 32.697]], "symbols": ["Ge", "Ge", "Ge", "Ge", "Ge", "Ge", "Ge", "Ge", "Ge", "Ge", "Ge", "Ge", "Ge", "Ge", "Ge", "Ge", "Ge", "Ge", "Ge", "Ge", "Ge", "Ge", "Ge", "Ge", "Ge", "Ge", "Ge", "Ge", "Ge", "Ge", "Ge", "Ge", "Ge", "Ge", "Ge", "Ge", "Ge", "Ge", "Ge", "Ge", "Ge", "Ge", "Ge", "Ge", "Ge", "Ge", "Ge", "Ge", "Ge", "Ge", "Ge", "Ge", "Ge", "Ge", "Ge", "Ge", "Ge", "Ge", "Ge", "Ge", "Ge", "Ge", "Ge", "Ge", "Zn", "S", "Zn", "Te", "Zn", "S", "Zn", "S", "Zn", "S", "Zn", "Te", "Mg", "S", "Mg", "S", "Zn", "S", "Zn", "Te", "Mg", "Te", "Mg", "S", "Mg", "S", "Mg", "Te", "Mg", "Te", "Mg", "S", "Zn", "S", "Zn", "Te", "Zn", "S", "Zn", "S", "Zn", "S", "Zn", "Te", "Mg", "S", "Mg", "S", "Zn", "S", "Zn", "Te", "Mg", "Te", "Mg", "S", "Mg", "S", "Mg", "Te", "Mg", "Te", "Mg", "S"], "positions_A": [[7.99, 0.0, 0.999], [7.99, 1.412, 2.996], [1.998, 2.825, 2.996], [1.998, 4.238, 0.999], [7.99, 0.0, 4.994], [7.99, 1.412, 6.992], [1.998, 2.825, 6.992], [1.998, 4.238, 4.994], [7.99, 0.0, 8.989], [7.99, 1.412, 10.987], [1.998, 2.825, 10.987], [1.998, 4.238, 8.989], [7.99, 0.0, 12.984], [7.99, 1.412, 14.982], [1.998, 2.825, 14.982], [1.998, 4.238, 12.984], [7.99, 5.65, 0.999], [7.99, 7.062, 2.996], [1.998, 8.475, 2.996], [1.998, 9.888, 0.999], [7.99, 5.65, 4.994], [7.99, 7.062, 6.992], [1.998, 8.475, 6.992], [1.998, 9.888, 4.994], [7.99, 5.65, 8.989], [7.99, 7.062, 10.987], [1.998, 8.475, 10.987], [1.998, 9.888, 8.989], [7.99, 5.65, 12.984], [7.99, 7.062, 14.982], [1.998, 8.475, 14.982], [1.998, 9.888, 12.984], [3.995, 0.0, 0.999], [3.995, 1.412, 2.996], [5.993, 2.825, 2.996], [5.993, 4.238, 0.999], [3.995, 0.0, 4.994], [3.995, 1.412, 6.992], [5.993, 2.825, 6.992], [5.993, 4.238, 4.994], [3.995, 0.0, 8.989], [3.995, 1.412, 10.987], [5.993, 2.825, 10.987], [5.993, 4.238, 8.989], [3.995, 0.0, 12.984], [3.995, 1.412, 14.982], [5.993, 2.825, 14.982], [5.993, 4.238, 12.984], [3.995, 5.65, 0.999], [3.995, 7.062, 2.996], [5.993, 8.475, 2.996], [5.993, 9.888, 0.999], [3.995, 5.65, 4.994], [3.995, 7.062, 6.992], [5.993, 8.475, 6.992], [5.993, 9.888, 4.994], [3.995, 5.65, 8.989], [3.995, 7.062, 10.987], [5.993, 8.475, 10.987], [5.993, 9.888, 8.989], [3.995, 5.65, 12.984], [3.995, 7.062, 14.982], [5.993, 8.475, 14.982], [5.993, 9.888, 12.984], [0.026, 0.321, 17.064], [7.982, 1.388, 19.208], [1.928, 2.695, 19.251], [1.922, 4.118, 17.042], [0.029, 0.044, 21.151], [0.063, 1.311, 23.199], [1.857, 2.796, 23.113], [1.904, 4.063, 21.147], [0.019, 5.871, 17.081], [0.069, 7.016, 19.161], [1.911, 8.43, 19.277], [1.978, 9.932, 17.149], [0.027, 5.617, 21.188], [0.011, 6.962, 23.295], [1.825, 8.564, 23.124], [1.872, 9.895, 21.094], [3.982, 0.253, 17.252], [3.991, 1.492, 19.208], [6.044, 2.707, 19.245], [6.023, 4.214, 17.122], [3.993, 11.111, 20.998], [3.967, 1.348, 23.258], [6.2, 2.862, 23.089], [6.058, 4.168, 21.062], [3.93, 5.913, 17.232], [3.912, 7.154, 19.29], [6.051, 8.387, 19.313], [6.025, 9.988, 17.105], [3.945, 5.358, 20.968], [4.006, 7.003, 23.129], [6.19, 8.568, 23.14], [6.134, 9.95, 21.157], [0.026, 0.321, 25.422], [7.982, 1.388, 27.567], [1.928, 2.695, 27.61], [1.922, 4.118, 25.401], [0.029, 0.044, 29.509], [0.063, 1.311, 31.557], [1.857, 2.796, 31.471], [1.904, 4.063, 29.505], [0.019, 5.871, 25.44], [0.069, 7.016, 27.519], [1.911, 8.43, 27.635], [1.978, 9.932, 25.507], [0.027, 5.617, 29.546], [0.011, 6.962, 31.653], [1.825, 8.564, 31.482], [1.872, 9.895, 29.452], [3.982, 0.253, 25.61], [3.991, 1.492, 27.566], [6.044, 2.707, 27.604], [6.023, 4.214, 25.48], [3.993, 11.111, 29.356], [3.967, 1.348, 31.617], [6.2, 2.862, 31.448], [6.058, 4.168, 29.421], [3.93, 5.913, 25.59], [3.912, 7.154, 27.648], [6.051, 8.387, 27.671], [6.025, 9.988, 25.463], [3.945, 5.358, 29.327], [4.006, 7.003, 31.488], [6.19, 8.568, 31.498], [6.134, 9.95, 29.515]]}, "superlattice_after_relaxing": {"cell_A": [[7.99, 0.0, 0.0], [0.0, 11.3, 0.0], [0.0, 0.0, 32.697]], "symbols": ["Ge", "Ge", "Ge", "Ge", "Ge", "Ge", "Ge", "Ge", "Ge", "Ge", "Ge", "Ge", "Ge", "Ge", "Ge", "Ge", "Ge", "Ge", "Ge", "Ge", "Ge", "Ge", "Ge", "Ge", "Ge", "Ge", "Ge", "Ge", "Ge", "Ge", "Ge", "Ge", "Ge", "Ge", "Ge", "Ge", "Ge", "Ge", "Ge", "Ge", "Ge", "Ge", "Ge", "Ge", "Ge", "Ge", "Ge", "Ge", "Ge", "Ge", "Ge", "Ge", "Ge", "Ge", "Ge", "Ge", "Ge", "Ge", "Ge", "Ge", "Ge", "Ge", "Ge", "Ge", "Zn", "S", "Zn", "Te", "Zn", "S", "Zn", "S", "Zn", "S", "Zn", "Te", "Mg", "S", "Mg", "S", "Zn", "S", "Zn", "Te", "Mg", "Te", "Mg", "S", "Mg", "S", "Mg", "Te", "Mg", "Te", "Mg", "S", "Zn", "S", "Zn", "Te", "Zn", "S", "Zn", "S", "Zn", "S", "Zn", "Te", "Mg", "S", "Mg", "S", "Zn", "S", "Zn", "Te", "Mg", "Te", "Mg", "S", "Mg", "S", "Mg", "Te", "Mg", "Te", "Mg", "S"], "positions_A": [[8.003, 0.096, 1.063], [7.987, 1.636, 2.973], [1.989, 3.025, 2.975], [1.936, 4.279, 0.877], [7.987, 0.167, 4.95], [7.991, 1.6, 6.952], [1.999, 3.016, 6.971], [2.008, 4.431, 4.973], [7.993, 0.199, 8.968], [7.992, 1.611, 10.974], [2.001, 3.017, 10.974], [1.998, 4.428, 8.971], [7.989, 0.21, 12.981], [7.993, 1.49, 15.069], [1.994, 2.869, 14.822], [2.0, 4.454, 12.961], [7.973, 5.733, 1.076], [7.995, 7.283, 2.98], [1.992, 8.685, 2.986], [1.974, 9.958, 0.912], [7.991, 5.828, 4.963], [7.993, 7.255, 6.965], [1.999, 8.672, 6.987], [2.008, 10.076, 4.989], [7.994, 5.844, 8.974], [7.992, 7.246, 10.985], [1.998, 8.661, 10.976], [1.996, 10.081, 8.984], [7.989, 5.85, 13.003], [7.993, 7.15, 15.081], [1.996, 8.538, 14.816], [1.988, 10.106, 12.953], [3.995, -0.005, 1.163], [4.0, 1.624, 2.987], [6.002, 3.042, 2.986], [6.019, 4.288, 0.891], [3.998, 0.201, 4.984], [3.998, 1.606, 6.987], [5.995, 3.018, 6.986], [5.985, 4.429, 4.991], [3.997, 0.192, 8.985], [3.997, 1.601, 10.987], [5.993, 3.018, 10.979], [5.996, 4.432, 8.981], [3.998, 0.193, 12.991], [3.99, 1.497, 15.059], [5.993, 2.869, 14.837], [5.991, 4.447, 12.968], [3.982, 5.609, 1.131], [3.987, 7.257, 2.96], [5.997, 8.678, 2.969], [6.026, 9.974, 0.904], [3.998, 5.855, 4.971], [3.996, 7.261, 6.972], [5.995, 8.669, 6.98], [5.981, 10.065, 4.978], [3.996, 5.841, 8.961], [3.997, 7.248, 10.959], [5.996, 8.66, 10.961], [5.998, 10.083, 8.973], [3.997, 5.859, 12.967], [3.999, 7.172, 15.014], [5.999, 8.538, 14.799], [6.004, 10.1, 12.936], [0.008, 0.211, 17.115], [7.985, 1.198, 19.287], [1.955, 2.473, 19.316], [1.955, 4.065, 17.2], [0.024, -0.141, 21.211], [0.057, 1.132, 23.242], [1.857, 2.613, 23.144], [1.915, 3.883, 21.181], [0.021, 5.831, 17.107], [0.067, 6.844, 19.261], [1.927, 8.234, 19.281], [2.0, 9.814, 17.163], [0.028, 5.419, 21.248], [0.006, 6.793, 23.313], [1.819, 8.384, 23.109], [1.875, 9.721, 21.087], [3.977, 0.244, 17.098], [3.996, 1.273, 19.216], [6.029, 2.486, 19.273], [6.025, 4.108, 17.191], [3.992, 10.929, 21.018], [3.965, 1.161, 23.271], [6.19, 2.677, 23.112], [6.059, 3.977, 21.074], [3.962, 5.889, 17.214], [3.923, 6.973, 19.358], [6.046, 8.19, 19.315], [5.98, 9.85, 17.107], [3.957, 5.179, 21.025], [4.002, 6.83, 23.172], [6.184, 8.391, 23.132], [6.128, 9.767, 21.146], [0.025, 0.115, 25.447], [7.984, 1.203, 27.57], [1.929, 2.511, 27.611], [1.925, 3.948, 25.414], [0.027, -0.151, 29.502], [0.084, 1.176, 31.541], [1.821, 2.821, 31.641], [1.918, 3.871, 29.5], [0.019, 5.696, 25.45], [0.066, 6.837, 27.525], [1.913, 8.245, 27.632], [1.979, 9.732, 25.497], [0.032, 5.391, 29.504], [-0.001, 6.807, 31.578], [1.801, 8.458, 31.522], [1.882, 9.71, 29.438], [3.982, 0.047, 25.614], [3.99, 1.304, 27.555], [6.045, 2.518, 27.591], [6.021, 4.043, 25.481], [3.981, 10.951, 29.351], [3.941, 1.286, 31.566], [6.228, 2.762, 31.51], [6.055, 3.967, 29.409], [3.93, 5.737, 25.629], [3.915, 6.966, 27.694], [6.048, 8.193, 27.673], [6.023, 9.786, 25.464], [3.954, 5.161, 29.355], [3.997, 6.859, 31.508], [6.192, 8.464, 31.537], [6.112, 9.774, 29.499]]}, "notes_on_the_results": {"why_null": "Values of holes, alignment_as_calculated, band_gap_eV and small_cells_own_highest_level_above_the_valence_edge_eV that aren't known to be sound are left out."}, "run_times": ["r²SCAN+rVV10 relaxation of the 32-atom cell in our DFT code (32 atoms): 96 s on 16 vCPUs (Intel Xeon).", "HSE06 levels of the 32-atom cell in our DFT code (32 atoms): 72 s on 16 vCPUs (Intel Xeon).", "r²SCAN+rVV10 relaxation of a random cell of 256 atoms in our DFT code, 4 runs (256 atoms): 207 to 381 s each on 32 vCPUs (AMD EPYC).", "HSE06 levels of a random cell of 256 atoms in our DFT code, 4 runs (256 atoms): 31 to 34 s each on one H100."]}